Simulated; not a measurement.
{"material": "amorphous SiO₂/largely crystalline HfO₂ with an oxide layer of 50% Cs and 50% Hg", "family": "dipole layers between amorphous silica and largely crystalline hafnia", "design": {"dopant": "Hg", "codopant": "Cs", "share": 50}, "added_cations_1e14_per_cm2": {"Cs": 3.63, "Hg": 3.63}, "method": "Learned potentials made this structure. NEP89 quenched the two films, and PET-MAD relaxed them, and then, with every mass set to 25 u, melted the middle of the stack at 5000 K, held it at 3200 K for 4.5 ps, cooled it to 1400 K in 9 ps and then to 100 K, and relaxed it. r²SCAN at 500 eV (PAW, Γ point, dipole correction) then relaxed it for up to 12 steps, towards 0.12 eV/Å. Atoms tagged 0 stayed where the potentials put them, and those tagged 2 moved as one body. The undoped stacks' and crystalline oxides' values were calculated beforehand in the DFT code, with the same PAW files. A threshold shift is the vacuum step of a blank, which is the same stack with a layer of HfO₂, less this stack's.", "check_against_measurements": "This method missed its check: for six elements, differences between mean shifts were 0.32 V off, where 0.25 was allowed and predicting no change gives 0.44. That supports a large change's direction, and not its size. The other quantities are unchecked. No measured shift was compared for Cs. No measured shift was compared for Hg.", "limits": "There is no silicon channel, gate metal or fixed charge, and the layer was put at the interface by hand. The potentials have no explicit long-range electrostatics. PET-MAD's energies favour large dipoles more than r²SCAN's do, so it probably exaggerates differences between layers. The slab's free faces can set its gap. The melt's height is fixed by an assumed volume for each oxide, which the added thickness mostly repeats.", "note": "This is one small glass. Its step scatters from glass to glass by 0.6 to 1.2 V, depending on the layer, so only the mean of many is a prediction. A state's shares are as the DFT code divides it among the atoms, and another division would give other shares.", "zero_of_the_shifts": "The blank only adds HfO₂ to HfO₂, which should shift nothing, yet its vacuum step lies 0.26 ± 0.05 V from that of the stack with no layer, for an unknown cause. So the zero of these shifts is unsure by about that much, and those from the blank were mostly more negative than the measured ones.", "threshold_shift_of_all_cells_V": {"mean": -1.656, "standard_error": 0.107, "cells": 99, "mean_from_the_stack_with_no_layer": -1.392}, "r2SCAN": {"vacuum_step_hafnia_less_silica_eV": -1.512, "slab_gap_eV": 2.562, "highest_filled_state_shares": {"O": 0.86, "Si": 0.04, "Hf": 0.0, "Cs": 0.0, "Hg": 0.1}, "lowest_empty_state_shares": {"O": 0.51, "Si": 0.03, "Hf": 0.05, "Cs": 0.03, "Hg": 0.38}, "threshold_shift_V": 0.744, "largest_force_left_eV_per_angstrom": 0.102, "dopants": {"Cs": {"effective_coordination_number": 5.83, "oxygen_bond_angstrom": 3.19, "share_of_its_oxygens_on_Si": 0.95, "share_of_its_oxygens_on_Hf": 0.11}, "Hg": {"effective_coordination_number": 2.49, "oxygen_bond_angstrom": 2.083, "share_of_its_oxygens_on_Si": 0.73, "share_of_its_oxygens_on_Hf": 0.27}}, "Si_O_Si_bridges": 42, "oxygens_on_one_Si": 12, "O_O_bonds": 0}, "structure_from_the_learned_potentials": {"cell_angstrom": [10.5, 10.5, 30.0], "elements": "O Si Si O O Si Si O O Si O O O O O O Si Si O O O O O Si O O O O O Si O O Si Si Si O O O O O Si O Si O O Si O Si O O O O O O Si Si Si O Si O Si O O O O O Si Si Si O O O O O Hf O O O O O Hf O Hf O Hf O O O O Hf O O O O O Hf O Hf Hf O Hf O O Hf Hf O O O O Hf O O Hf O O Hf Hf O Hf Hf O Hf Hf O O O Hf O O O O Hf O Hf O O Hf Hf O O O O O O O O Cs Hg Hg Cs Hg O O O O Cs Cs Hg", "tags": "10001001011011011111001100001111101001110010110010011001110010110010011122221221212122121122222112222121121211221221121211111121211221122211111111111111111111", "positions_angstrom": [[0.746, 2.746, 10.724], [0.858, 0.258, 6.622], [0.683, 7.931, 6.274], [0.767, 7.976, 7.904], [7.254, 1.762, 13.515], [5.648, 7.048, 6.528], [1.409, 3.101, 6.687], [4.713, 0.983, 14.038], [6.904, 7.275, 5.476], [4.691, 1.879, 10.42], [0.682, 6.117, 14.036], [8.52, 2.298, 8.149], [5.226, 2.353, 11.879], [6.288, 10.413, 12.053], [2.857, 6.079, 7.994], [4.22, 0.301, 10.512], [7.187, 10.031, 17.838], [5.82, 1.23, 12.957], [7.389, 4.34, 12.898], [0.129, 9.742, 10.249], [10.346, 3.455, 6.429], [1.143, 9.414, 5.74], [3.127, 6.612, 12.85], [9.061, 6.134, 10.515], [4.306, 6.373, 5.873], [8.108, 4.556, 6.928], [7.948, 8.412, 7.561], [8.141, 2.042, 5.676], [8.324, 6.137, 9.083], [7.458, 2.492, 9.365], [7.649, 6.627, 14.315], [2.192, 8.038, 9.774], [4.367, 6.886, 11.84], [8.178, 8.204, 5.94], [5.398, 9.708, 10.884], [1.36, 10.481, 8.145], [1.685, 6.778, 5.746], [3.391, 2.797, 10.119], [6.3, 9.347, 9.58], [2.83, 6.975, 15.416], [8.206, 0.493, 6.23], [6.148, 6.028, 7.677], [8.166, 3.087, 13.587], [6.993, 0.261, 7.325], [9.597, 2.818, 12.814], [1.982, 7.024, 13.988], [1.627, 2.932, 8.274], [8.802, 3.104, 6.753], [10.32, 7.049, 10.373], [5.395, 8.51, 7.258], [6.852, 3.969, 9.179], [8.434, 2.23, 10.636], [4.029, 6.288, 10.388], [9.749, 0.4, 6.744], [2.838, 5.842, 6.4], [1.911, 3.447, 9.774], [7.224, 5.963, 12.908], [5.625, 6.206, 12.618], [6.639, 9.308, 7.993], [1.596, 1.596, 6.054], [9.716, 3.084, 11.205], [2.412, 4.269, 6.114], [4.708, 8.458, 11.637], [6.022, 1.72, 9.475], [9.667, 7.594, 5.751], [8.064, 9.692, 5.235], [2.619, 6.463, 9.539], [0.899, 9.18, 8.995], [7.376, 5.182, 8.245], [1.598, 8.609, 13.651], [9.451, 4.601, 10.839], [1.844, 5.05, 10.018], [4.59, 6.55, 22.954], [4.26, 8.299, 24.765], [3.112, 10.05, 24.339], [7.069, 4.8, 24.718], [8.496, 4.677, 20.657], [9.514, 8.302, 24.762], [7.112, 10.053, 22.759], [3.812, 10.065, 19.086], [0.448, 1.3, 23.232], [8.495, 8.366, 20.805], [5.705, 4.799, 23.24], [8.591, 9.965, 18.81], [3.115, 3.049, 24.336], [1.817, 4.805, 24.715], [9.926, 4.78, 17.198], [7.118, 6.544, 22.757], [5.962, 3.136, 19.125], [7.38, 10.064, 20.708], [4.588, 3.05, 22.946], [4.586, 10.052, 22.954], [9.839, 6.553, 22.949], [1.816, 1.3, 24.705], [9.513, 4.805, 24.765], [2.192, 9.983, 20.621], [3.269, 8.254, 20.774], [8.368, 6.55, 24.342], [5.703, 1.302, 23.243], [9.511, 1.296, 24.76], [8.366, 3.051, 24.347], [6.244, 8.71, 17.847], [1.862, 3.054, 22.752], [2.055, 3.093, 20.636], [4.706, 4.786, 19.561], [7.118, 3.05, 22.76], [3.187, 1.302, 20.9], [9.838, 3.054, 22.956], [3.485, 3.089, 19.066], [10.048, 1.272, 19.535], [9.832, 10.05, 22.944], [7.072, 8.299, 24.71], [9.998, 4.841, 19.137], [1.862, 10.047, 22.751], [1.867, 6.549, 22.752], [7.35, 3.007, 20.6], [7.464, 6.496, 20.605], [4.257, 1.304, 24.764], [4.774, 8.135, 19.293], [3.115, 6.549, 24.34], [3.268, 4.81, 20.949], [4.648, 1.428, 19.527], [2.106, 6.537, 20.616], [0.801, 6.524, 19.09], [0.741, 4.793, 21.032], [0.732, 10.113, 19.195], [0.453, 4.804, 23.237], [3.558, 6.485, 18.987], [1.819, 8.302, 24.709], [6.017, 6.395, 19.233], [0.753, 8.274, 21.04], [8.366, 10.049, 24.341], [7.069, 1.304, 24.719], [9.989, 8.231, 19.266], [5.941, 8.452, 20.942], [4.259, 4.796, 24.759], [0.452, 8.303, 23.234], [5.701, 8.301, 23.24], [8.66, 2.749, 18.915], [8.542, 1.232, 20.917], [5.996, 4.734, 21.148], [5.913, 1.337, 21.153], [0.718, 1.329, 21.144], [6.401, 0.415, 18.984], [0.668, 2.944, 19.152], [8.792, 6.565, 19.091], [2.023, 0.828, 12.694], [8.147, 2.466, 16.889], [0.595, 8.173, 11.882], [4.221, 4.093, 14.535], [9.162, 5.78, 15.578], [8.032, 6.636, 11.682], [8.405, 3.466, 15.113], [7.462, 0.274, 16.468], [10.068, 8.345, 17.252], [8.985, 9.396, 14.417], [5.121, 8.805, 15.001], [1.246, 7.544, 16.573]]}, "structure_after_r2SCAN": {"cell_angstrom": [10.5, 10.5, 30.0], "elements": "O Si Si O O Si Si O O Si O O O O O O Si Si O O O O O Si O O O O O Si O O Si Si Si O O O O O Si O Si O O Si O Si O O O O O O Si Si Si O Si O Si O O O O O Si Si Si O O O O O Hf O O O O O Hf O Hf O Hf O O O O Hf O O O O O Hf O Hf Hf O Hf O O Hf Hf O O O O Hf O O Hf O O Hf Hf O Hf Hf O Hf Hf O O O Hf O O O O Hf O Hf O O Hf Hf O O O O O O O O Cs Hg Hg Cs Hg O O O O Cs Cs Hg", "tags": "10001001011011011111001100001111101001110010110010011001110010110010011122221221212122121122222112222121121211221221121211111121211221122211111111111111111111", "positions_angstrom": [[0.754, 2.738, 10.722], [0.858, 0.258, 6.622], [0.683, 7.931, 6.274], [0.767, 7.976, 7.904], [7.254, 1.87, 13.634], [5.648, 7.048, 6.528], [1.409, 3.101, 6.687], [4.746, 0.936, 14.013], [6.904, 7.275, 5.476], [4.722, 1.889, 10.442], [0.992, 5.915, 14.24], [8.52, 2.298, 8.149], [5.275, 2.391, 11.889], [6.412, 10.506, 12.047], [2.857, 6.079, 7.994], [4.288, 0.305, 10.559], [7.241, 10.614, 18.093], [5.873, 1.279, 12.983], [7.469, 4.403, 13.038], [0.126, 9.699, 10.261], [10.346, 3.455, 6.429], [1.143, 9.414, 5.74], [3.194, 6.859, 12.996], [9.037, 6.092, 10.502], [4.306, 6.373, 5.873], [8.108, 4.556, 6.928], [7.948, 8.412, 7.561], [8.141, 2.042, 5.676], [8.345, 6.132, 9.058], [7.463, 2.492, 9.364], [7.812, 6.756, 14.286], [2.188, 8.032, 9.782], [4.418, 6.961, 11.932], [8.178, 8.204, 5.94], [5.508, 9.752, 10.918], [1.36, 10.481, 8.145], [1.685, 6.778, 5.746], [3.394, 2.773, 10.142], [6.35, 9.362, 9.587], [2.829, 7.396, 15.549], [8.206, 0.493, 6.23], [6.148, 6.028, 7.677], [8.254, 3.136, 13.67], [6.993, 0.261, 7.325], [9.618, 2.788, 12.804], [2.012, 7.136, 14.138], [1.627, 2.932, 8.274], [8.802, 3.104, 6.753], [10.323, 6.982, 10.377], [5.395, 8.51, 7.258], [6.852, 3.969, 9.179], [8.435, 2.204, 10.633], [4.006, 6.319, 10.508], [9.749, 0.4, 6.744], [2.838, 5.842, 6.4], [1.924, 3.436, 9.775], [7.265, 6.017, 12.962], [5.647, 6.223, 12.72], [6.639, 9.308, 7.993], [1.596, 1.596, 6.054], [9.715, 3.052, 11.199], [2.412, 4.269, 6.114], [4.848, 8.499, 11.682], [6.026, 1.728, 9.468], [9.667, 7.594, 5.751], [8.064, 9.692, 5.235], [2.645, 6.467, 9.56], [0.899, 9.18, 8.995], [7.376, 5.182, 8.245], [1.279, 8.568, 13.738], [9.431, 4.566, 10.827], [1.886, 5.035, 10.033], [4.688, 7.158, 23.224], [4.358, 8.908, 25.035], [3.21, 10.658, 24.609], [7.167, 5.408, 24.989], [8.586, 5.256, 20.839], [9.611, 8.911, 25.032], [7.21, 10.662, 23.03], [3.869, 10.67, 19.38], [0.546, 1.908, 23.503], [8.59, 8.968, 21.085], [5.803, 5.407, 23.511], [8.649, 10.52, 19.07], [3.213, 3.658, 24.607], [1.915, 5.414, 24.985], [9.955, 5.311, 17.414], [7.216, 7.152, 23.028], [6.014, 3.743, 19.397], [7.466, 10.656, 20.973], [4.686, 3.658, 23.216], [4.684, 10.661, 23.225], [9.937, 7.162, 23.219], [1.913, 1.908, 24.975], [9.61, 5.414, 25.036], [2.28, 10.598, 20.892], [3.352, 8.86, 21.071], [8.466, 7.158, 24.612], [5.801, 1.91, 23.514], [9.608, 1.904, 25.031], [8.464, 3.659, 24.617], [6.28, 9.299, 18.139], [1.96, 3.662, 23.023], [2.12, 3.703, 20.907], [4.781, 5.392, 19.852], [7.216, 3.659, 23.031], [3.274, 1.914, 21.189], [9.936, 3.662, 23.227], [3.536, 3.692, 19.36], [10.119, 1.873, 19.804], [9.93, 10.658, 23.214], [7.169, 8.908, 24.981], [10.093, 5.486, 19.345], [1.96, 10.655, 23.022], [1.965, 7.158, 23.023], [7.421, 3.596, 20.848], [7.564, 7.099, 20.868], [4.355, 1.913, 25.035], [4.849, 8.738, 19.589], [3.212, 7.157, 24.61], [3.354, 5.42, 21.238], [4.718, 2.029, 19.807], [2.187, 7.144, 20.883], [0.892, 7.122, 19.329], [0.826, 5.417, 21.294], [0.808, 10.733, 19.468], [0.551, 5.412, 23.508], [3.635, 7.096, 19.266], [1.917, 8.91, 24.979], [6.097, 6.999, 19.53], [0.838, 8.874, 21.292], [8.464, 10.658, 24.611], [7.166, 1.912, 24.99], [10.084, 8.847, 19.522], [6.031, 9.065, 21.223], [4.357, 5.404, 25.03], [0.55, 8.912, 23.504], [5.798, 8.91, 23.511], [8.666, 3.246, 19.116], [8.629, 1.831, 21.189], [6.098, 5.331, 21.419], [5.998, 1.944, 21.418], [0.806, 1.942, 21.409], [6.473, 1.01, 19.249], [0.704, 3.565, 19.432], [8.874, 7.194, 19.337], [2.024, 0.591, 12.465], [8.39, 3.088, 17.091], [0.441, 8.06, 11.936], [3.624, 3.946, 14.257], [9.458, 5.963, 15.486], [7.991, 6.6, 11.638], [8.777, 3.486, 15.139], [7.545, 0.792, 16.708], [10.26, 8.97, 17.509], [9.074, 9.876, 14.713], [5.384, 8.844, 15.213], [1.342, 8.111, 16.727]]}, "run_times": ["melt and quench of 2 cells with the learned potential PET-MAD, 64 runs (158 atoms): 2,548 to 8,130 s each on 4 vCPUs (AMD EPYC, Intel Xeon).", "r²SCAN relaxation, 119 runs (158 atoms): 164 to 1,508 s each on 16 vCPUs (AMD EPYC, Intel Xeon).", "HSE06 single point, 3 runs (158 atoms): 474 to 675 s each on 16 vCPUs (AMD EPYC)."]}